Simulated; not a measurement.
{"formula": "Sc8PtAu2", "space_group": "C2/m", "property": "Mössbauer parameters", "of": {"nucleus": "197Au"}, "method": {"name": "r²SCAN", "program": "dft", "known_error": "Those of linear gold(I) were 11 to 38% too small, and those of square-planar gold(III) up to 1.9 mm/s off, most of all where the measured one is near zero. These runs use the DFT code's usual PAW data, as the ground state did."}, "notes": ["The hyperfine field rests on the calculated magnetic order, leaves out its orbital and dipolar parts, which can be as large, and isn't given as a value. It has hardly been tested at this nucleus, and may be several times off.", "Spin–orbit coupling is left out, which can move the gradients at and beside Pt and Au. In our tests it moved some heavy elements' by next to nothing, and Bi's in Bi₂Se₃ by over half.", "The gradients are those of the magnetic state, whose order, uneven filling of the orbitals or slight distortion can give a site a gradient or an asymmetry that the structure's symmetry forbids.", "The line was fitted to shifts from −1.47 to +2.45 mm/s, so one outside that range may be further off.", "The remaining notes are on the crystal's structure and ground state.", "r²SCAN can give a metal moments that are too large, or that the real one lacks, and can choose the wrong order."], "caution": "The crystal's structure or ground state is in some doubt; see the notes after the results.", "values": {"sites": {"Au": {"isomer_shift_mm_per_s": null, "quadrupole_splitting_mm_per_s": -2.03, "Vzz_1e21_V_per_m2": -18.7, "asymmetry": 0.36, "Vzz_axis": "along b", "contact_hyperfine_field_T": null}}}, "structure": {"cell": {"a": 16.156, "b": 4.784, "c": 6.425, "beta": 108.48}, "sites": [["Sc", "4i", 0.0924, 0, 0.4452], ["Sc", "4i", 0.1639, 0, 0.962], ["Sc", "4i", 0.302, 0, 0.6991], ["Sc", "4i", 0.4746, 0, 0.2211], ["Pt", "2a", 0, 0, 0], ["Au", "4i", 0.3172, 0, 0.2932]], "relaxed_in": "r²SCAN", "starting_structure": "a guess, made by putting other elements into a known structure and scaling its cell"}, "ground_state": {"method": "r²SCAN", "program": "dft", "energy_above_hull_meV_per_atom": 26, "magnetic_order": "antiferromagnetic", "kind_of_order_is_decided_in_this_method": false}, "notes_on_the_results": {"notes": ["The parameters are for atoms at rest. Velocities are for the γ ray of 77.3 keV. The splitting has the sign of eQVzz, for the ground level's tabulated quadrupole moment Q of +547 mb (Stone, IAEA, INDC(NDS)-0833, 2021).", "At Au the isomer shift comes out as +6.22 mm/s.", "At Au the calculation gives a contact hyperfine field of size 0.9 T.", "By Löwdin's projections in the DFT code, Au's d orbitals hold 9.48 electrons, and dxy + dx²−y² − (dxz + dyz)/2 − dz² is 0.00, with z along the axis of Vzz. These counts move charge from anions to cations, so they compare only between sites with like neighbours, and to about 0.03 electron. A positive imbalance makes Vzz more positive, but uneven p orbitals, which aren't counted, often outweigh it.", "The isomer shift is against a source in Pt, from the density at the nucleus by a straight line that is fitted to the measured shifts of 12 sites. It misses those by nearly a fifth of their range, so the shift isn't given as a value.", "The remaining notes are on the crystal's structure and ground state.", "The magnetic order is undecided, since the lowest states are too close to rank with confidence."]}, "run_times": {"this_property": ["r²SCAN single point with electric field gradients (22 atoms, 432 k-points, spin-polarised): 6.9 min on 16 vCPUs (Intel Xeon).", "r²SCAN single point with electric field gradients on a coarser k-mesh as a check (22 atoms, 192 k-points, spin-polarised): 93 s on 16 vCPUs (Intel Xeon).", "r²SCAN single point (22 atoms, 216 k-points, spin-polarised): 2.4 min on 16 vCPUs (AMD EPYC).", "Together these used 2.9 vCPU-hours."]}}